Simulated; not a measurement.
{"formula": "VSnSb", "space_group": "Fddd", "property": "orbital make-up of the electronic states", "method": {"name": "r²SCAN, with Löwdin's projections of the states", "program": "our DFT code", "known_error": "In our tests on 61 crystals, our DFT code and VASP agreed within 0.05 eV on a centre and 1 point on a share nine times in ten, but another choice of orbitals often changes a share by 10 to 60% of itself, and typically moves a centre by 0.1 eV, or by 0.3 for an early metal's d and 0.7 for a metal's p."}, "notes": ["Our DFT code projects the states on free atoms' orbitals, made orthogonal by Löwdin's method, and our own script averages over energy, so counts and shares are approximate.", "A shell's centre is the mean energy of the middle 80% of its filled states, over all its element's atoms, and its marks are the means around their 10% and 90% points. Its count includes its share of the bonds, so a formally empty shell has one too.", "Energies are from the Fermi level, and states are counted down to −17 eV. A shell may have gaps between its marks, so its centre is a mean and needn't be a level. Weight in a distant band can pull a mark far out, and the centre too.", "Densities of states are of both spins, and are converged to about 5%, except beside narrow peaks and in dips. Those at the Fermi level are averaged over about 0.1 eV, so beside a steep edge they take in its tail.", "The rest of the states lies in shells that aren't named, such as most elements' outer s, or in no orbital, as between the atoms. Most metals' empty p shells aren't projected on, so their neighbours' counts and shares take in part of that weight.", "These states are calculated without spin–orbit coupling, which would split Sb 5p and Sn 5p.", "The remaining notes are on the crystal's structure and ground state.", "r²SCAN puts grey tin, the reference for Sn, about 0.1 eV per atom too far below white tin, the metal (against the real difference in Mehl et al., arXiv:2010.07168). So a metal's formation energy can be about 0.1 eV too high for each Sn atom, as our fit to measured intermetallics also finds, with a wide scatter. That changes its energy above the hull only where elemental Sn is a competing phase.", "r²SCAN can give a metal moments that are too large, or that the real one lacks, and can choose the wrong order."], "structure": {"origin_choice": 2, "cell": {"a": 5.372, "b": 9.464, "c": 19.139}, "sites": [["V", "16g", 0.125, 0.125, 0.2513], ["Sn", "16f", 0.125, 0.2912, 0.125], ["Sb", "16g", 0.125, 0.125, 0.5478]], "relaxed_in": "r²SCAN", "starting_structure": "a calculated one from the Open Quantum Materials Database"}, "values": {"filled_shells": {"V 3d": {"electrons_per_atom": 4.1, "centre_eV": -1.83, "lower_mark_eV": -4.4, "upper_mark_eV": -0.5}, "Sn 5s": {"electrons_per_atom": 1.5, "centre_eV": -7.41, "lower_mark_eV": -10.2, "upper_mark_eV": -3.4}, "Sn 5p": {"electrons_per_atom": 2.7, "centre_eV": -3.52, "lower_mark_eV": -8.9, "upper_mark_eV": -1.0}, "Sb 5s": {"electrons_per_atom": 1.7, "centre_eV": -9.68, "lower_mark_eV": -12.1, "upper_mark_eV": -4.7}, "Sb 5p": {"electrons_per_atom": 3.3, "centre_eV": -3.71, "lower_mark_eV": -7.9, "upper_mark_eV": -1.2}}, "states_at_the_fermi_level_per_eV_per_atom": 0.55, "mean_states_per_eV_per_atom_in_ranges_from_the_fermi_level": {"−1.5 to 0 eV": 0.58, "−0.3 to 0 eV": 0.37, "0 to 0.3 eV": 0.54, "0 to 1.5 eV": 0.9}, "shares_at_the_fermi_level_percent": {"V 3d": 72, "Sn 5p": 11, "Sb 5p": 8, "Sb 5s": 2, "Sn 5s": 1, "the rest": 5}, "states_at_the_fermi_level_per_eV_per_atom_of_its_element": {"V 3d": 1.19, "Sn 5s": 0.017, "Sn 5p": 0.18, "Sb 5s": 0.031, "Sb 5p": 0.14}}, "ground_state": {"method": "r²SCAN", "program": "our DFT code", "energy_above_hull_meV_per_atom": 91, "magnetic_order": "antiferromagnetic"}, "notes_on_the_results": {"notes": ["Within 1.5 eV of the Fermi level the density of states, per eV and atom and averaged over about 0.1 eV, is highest (1.45) at +1.30 eV. Within 1.5 eV of the Fermi level it is lowest (0.32) at −0.25 eV."]}, "run_times": {"this_property": ["Our DFT code, r²SCAN single point with density of states (12 atoms, 8×8×8 k-mesh, 15×15×15 k-mesh for the density of states, spin-polarised): 6.0 min on 16 vCPUs (AMD EPYC)."]}}